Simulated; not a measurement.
{"formula": "CrV2Te6", "space_group": "C2/m", "property": "relaxed structure and formation energy", "method": {"name": "r²SCAN+rVV10", "program": "dft", "known_error": "On layered crystals in our tests, it missed measured formation enthalpies by 0.08 eV per atom and volumes by 1.9% on average. Its competing phases and elements may have used any of our builds. Put on one zero, their energies agreed within 0.13 meV per atom in nine of ten, but about one magnetic run in fifty ended in another state."}, "notes": ["The values with spin–orbit coupling rest on a further run, with no atom moved and the spins started along c. All the others leave it out.", "The hull is built from a list of measured and predicted phases of these elements, in the same method. Most of those were relaxed by a learned potential and then loosely by DFT, which in a few left the potential's cell as it was.", "In our tests the cohesive energies of 22 transition metals missed by 0.4 eV per atom on average, and a compound carries its elements' errors in proportion.", "The states at the Fermi level are averaged over about 0.1 eV.", "A label such as Te1 counts that element's sites, in the structure's order.", "The formation energy is relative to antiferromagnetic bcc Cr, bcc V and trigonal Te.", "r²SCAN+rVV10 can give a metal moments that are too large, or that the real one lacks, and can choose the wrong order."], "caution": "Some of these results are doubtful; see the notes after them.", "structure": {"cell": {"a": 17.165, "b": 3.655, "c": 7.945, "beta": 107.15}, "sites": [["V", "4i", 0.3238, 0, 0.6469], ["Cr", "2a", 0, 0, 0], ["Te", "4i", 0.1649, 0, 0.0932], ["Te", "4i", 0.1626, 0, 0.5935], ["Te", "4i", 0.5072, 0, 0.2519]], "relaxed_in": "r²SCAN+rVV10", "before_relaxation": {"source": "a guess, made by putting other elements into a known structure and scaling its cell", "space_group": "C2/m", "cell": {"a": 17.917, "b": 3.606, "c": 8.264, "beta": 113.97}, "sites": [["V", "4i", 0.3569, 0, 0.7253], ["Cr", "2a", 0, 0, 0], ["Te", "4i", 0.1659, 0, 0.0546], ["Te", "4i", 0.179, 0, 0.5554], ["Te", "4i", 0.4917, 0, 0.2476]]}}, "values": {"formation_energy_eV_per_atom": -0.413, "energy_above_hull_meV_per_atom": 79, "cohesive_energy_eV_per_atom": 3.59, "band_gap_eV": 0.0, "states_at_fermi_level_per_eV_per_atom": 0.41, "unenhanced_sommerfeld_coefficient_mJ_per_K2_per_mol_of_atoms": 0.97, "density_g_per_cm3": 6.41, "volume_Å3_per_atom": 26.46, "magnetic_order": "ferromagnetic", "kind_of_order_is_decided_in_this_method": false, "net_moment_μB_per_formula_unit": 5.22, "formation_energy_with_spin_orbit_eV_per_atom": -0.413, "band_gap_with_spin_orbit_eV": 0.0, "states_at_fermi_level_with_spin_orbit_per_eV_per_atom": 0.42, "dimensions_of_bonding": 2, "is_polar": false, "nearest_neighbours_Å": {"V–Te": 2.67, "Cr–Te": 2.69}, "neighbours": {"V": "6 Te at 2.67 to 2.77 Å [VTe₆ octahedron, angles 84 to 101°]", "Cr": "6 Te (4 at 2.69 and 2 at 2.71 Å) [CrTe₆ octahedron, angles 86 to 94°]", "Te1": "1 Cr at 2.71 Å and 2 V at 2.72 Å", "Te2": "3 V (1 at 2.67 and 2 at 2.70 Å)", "Te3": "2 Cr at 2.69 Å and 1 V at 2.77 Å"}, "shortest_distances_of_other_pairs_Å": {"V–V": 3.42, "Cr–Cr": 3.65, "V–Cr": 3.92}, "lowest_mixture_of_other_formulas": [{"formula": "VTe2", "space_group": "Pa-3", "share_of_atoms": 0.667, "formation_energy_eV_per_atom": -0.547, "structure_is_by_analogy": true}, {"formula": "Cr5Te8", "space_group": "C2/m", "share_of_atoms": 0.289, "formation_energy_eV_per_atom": -0.442, "structure_is_from": "the Materials Project"}, {"formula": "Te", "share_of_atoms": 0.044}], "energy_above_that_mixture_meV_per_atom": 79}, "notes_on_the_results": {"notes": ["DFT reaches this structure both by itself and after a learned potential has taken the relaxation's first steps. No distortion of lower symmetry was looked for, except any that an order of spins or orbitals brings, so the crystal may be unstable against one.", "The crystal's relaxation moved far from the starting structure.", "Through its 6 Te, V shares edges with 4 V and 2 Cr. Through its 6 Te, Cr shares edges with 4 V and 2 Cr.", "The strongest bonds, judged by their lengths, form layers, and the shortest contact between those is Te–Te at 3.93 Å.", "Another structure of this formula, one from OQMD in space group C2/m too but with its atoms arranged differently, lies 12 meV per atom below the crystal. That structure has a formation energy of −0.424 eV per atom and 25.8 Å³ per atom, and is listed with 9 atoms in its primitive cell. On its own mesh of k-points, that structure's gap is zero in r²SCAN+rVV10 (a full calculation may find another magnetic order, and a gap that differs by about 1 eV).", "The magnetic order is undecided, since the lowest states are too close to rank with confidence."]}, "run_times": {"relaxation_and_ground_state": ["The learned potential PET-OMat, first guess at the structure, which DFT may not use (9 atoms): 9 s on 4 vCPUs (Intel Xeon).", "r²SCAN+rVV10 single point, 4 runs (9 atoms): from 15 s (40 k-points, spin-polarised) to 19 s (160 k-points, light settings) on 4 vCPUs (Intel Xeon), summing to 67 s.", "r²SCAN+rVV10 single point, 48 runs (spin-polarised, light settings): from 9 s (9 atoms, 160 k-points) to 72 s (18 atoms, 80 k-points) on 16 vCPUs, summing to 19 min.", "r²SCAN+rVV10 relaxation, 30 runs (spin-polarised): from 11 s (9 atoms, 80 k-points, 4 steps) to 10 min (18 atoms, 96 k-points, 32 steps) on 16 vCPUs, summing to 68 min.", "r²SCAN+rVV10 single point with band energies (9 atoms, 450 k-points, bands at 282 k-points, spin-polarised): 65 s on 16 vCPUs (Intel Xeon).", "r²SCAN+rVV10 single point with density of states (9 atoms, 96 k-points, 768-point k-mesh for the density of states, spin-polarised): 36 s on 16 vCPUs (Intel Xeon).", "r²SCAN+rVV10+SOC single point with density of states (9 atoms, 96 k-points, 768-point k-mesh for the density of states): 4.4 min on 16 vCPUs (Intel Xeon).", "Together these used 25 vCPU-hours."]}}